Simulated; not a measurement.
{"material": "amorphous Sb₂₇Ge₁₉Se₅₄", "nominal_atomic_percent": {"Ge": 19.0, "Sb": 27.0, "Se": 54.0}, "how_its_cells_were_made": "A learned potential (a NEP) cooled 6 melts of about 100 atoms (starting temperature 1200 K) at 0.7 K/ps, under 0.3 GPa, and another, PET-MAD, annealed them. VASP, in r²SCAN+rVV10 without spin, then relaxed each glass's atoms and volume at 0 K. The melts were cooled under a load, which was chosen to bring six trial glasses near their measured densities. So fast a quench leaves more disorder than a real glass has, and the composition may really crystallise or unmix.", "cell": "Number 3 of 6. One cell's values scatter about the glass's.", "atoms_in_the_cell": {"Ge": 19, "Sb": 26, "Se": 53}, "structure": {"method": "A learned potential's quench, last relaxed in r²SCAN+rVV10 by our DFT code.", "cubic_cell_side_angstrom": 14.294, "positions_angstrom": {"Ge": [[8.27, 12.62, 3.02], [11.27, 13.76, 5.92], [8.55, 11.48, 7.48], [3.51, 7.74, 5.4], [3.5, 11.6, 13.79], [13.8, 7.34, 7.89], [9.26, 4.43, 1.63], [6.48, 10.05, 4.67], [1.73, 12.39, 6.72], [0.79, 5.48, 11.26], [1.96, 0.92, 4.46], [13.26, 10.69, 9.17], [6.83, 2.31, 2.03], [13.59, 2.46, 12.3], [14.04, 7.76, 11.24], [8.96, 6.34, 12.97], [5.11, 2.24, 5.51], [12.6, 11.32, 6.79], [9.44, 9.13, 8.05]], "Sb": [[2.3, 5.19, 2.99], [1.56, 9.36, 2.59], [9.71, 5.45, 4.81], [14.26, 9.71, 13.11], [6.66, 8.52, 11.66], [8.93, 12.06, 10.9], [13.93, 7.9, 1.06], [1.99, 12.58, 2.36], [0.01, 1.3, 1.3], [3.97, 8.32, 1.39], [10.2, 9.55, 0.39], [0.99, 7.41, 4.57], [10.3, 1.99, 4.83], [1.49, 13.71, 9.81], [6.16, 3.37, 12.57], [6.67, 13.45, 13.72], [3.59, 5.25, 8.53], [11.39, 4.14, 8.59], [9.66, 8.42, 4.43], [11.97, 12.13, 2.16], [11.37, 0.72, 10.56], [3.27, 4.31, 12.33], [12.96, 3.13, 4.47], [11.05, 9.64, 10.26], [5.29, 1.79, 10.41], [7.75, 2.74, 7.48]], "Se": [[4.58, 6.32, 3.8], [12.05, 7.22, 9.91], [9.82, 12.64, 0.9], [6.42, 4.16, 5.7], [5.74, 0.85, 7.27], [9.14, 1.88, 1.87], [4.7, 12.82, 12.14], [11.37, 8.92, 6.51], [2.45, 6.31, 0.6], [6.95, 12.09, 5.75], [6.97, 7.28, 13.95], [6.68, 4.59, 1.87], [11.86, 2.1, 7.07], [4.08, 6.36, 10.82], [12.99, 4.72, 12.28], [8.09, 0.13, 11.81], [0.75, 5.26, 8.71], [13.64, 1.88, 9.97], [2.56, 1.14, 2.13], [9.85, 2.83, 10.2], [11.01, 7.28, 13.73], [0.44, 10.69, 5.68], [3.29, 13.32, 5.1], [8.05, 10.52, 12.83], [0.81, 9.0, 9.4], [9.29, 5.33, 7.48], [2.97, 11.83, 8.62], [8.54, 6.97, 10.71], [9.47, 13.69, 7.7], [12.13, 9.37, 2.43], [3.49, 9.3, 13.19], [4.18, 7.69, 7.65], [0.36, 14.14, 7.52], [9.43, 4.11, 13.48], [2.75, 2.83, 5.64], [5.5, 1.48, 0.11], [13.59, 3.69, 1.86], [12.25, 5.67, 4.81], [4.42, 11.88, 1.67], [7.39, 8.14, 5.71], [10.36, 11.93, 4.31], [6.98, 11.47, 9.38], [11.83, 1.1, 13.12], [2.83, 2.78, 10.23], [12.04, 11.03, 13.49], [6.42, 3.94, 9.44], [1.33, 1.93, 13.34], [5.72, 0.91, 3.61], [1.33, 12.51, 14.07], [4.09, 9.99, 4.81], [14.04, 0.26, 4.26], [13.8, 12.34, 10.82], [7.41, 10.27, 2.5]]}}, "density": {"method": "The volume that VASP's r²SCAN+rVV10 gave after the learned potential's quench.", "known_error": "It was about 4% under the measured density in 32 chalcogenide glasses and films.", "g_per_cm3": 4.96}, "thermal_conductivity": {"method": "Calculated by the harmonic theory of Allen and Feldman, in r²SCAN+rVV10 without spin, by our plane-wave PAW DFT code. That relaxed the cell's atoms again at its volume, to 0.003 eV/Å, and found its force constants by perturbation theory, at 300 eV and Γ. They were interpolated to 4×4×4 wavevectors, with the long-ranged forces of the Born charges. A mode's diffusivity sums its couplings to the others by the heat flux, and we gave that sum's delta function a Gaussian's standard deviation of 0.37 meV, which is four spacings of the lower half of the modes. The modes have Bose–Einstein statistics, and the structure is frozen at every temperature. Anharmonicity, the long free paths of sound waves, any electrons' heat and a film's interfaces are left out.", "known_error": "It usually reads low, and it failed its check on changes. For about 35 chalcogenide glasses and films at room temperature, it gave a median of about 0.75 of the measured value, and 0.6 to 1.15 for eight in ten. Most bulk selenides read about 0.7, as did Ge₂Sb₂Te₅, the best-measured film, while one laboratory's films and two Te-rich glasses mostly read high. It followed the changes among bulk Ge–Ga–Se glasses, but among like tellurides it did worse than assuming none. Other temperatures are unchecked, and many such glasses soften or crystallise below 600 K.", "at_300_k_w_per_m_k": 0.153, "along_x_y_and_z_at_300_k_w_per_m_k": [0.133, 0.15, 0.175], "by_temperature_w_per_m_k": {"100 K": 0.138, "150 K": 0.147, "200 K": 0.15, "250 K": 0.152, "300 K": 0.153, "400 K": 0.154, "500 K": 0.154, "600 K": 0.155}}, "dielectric_response": {"method": "Perturbation theory in r²SCAN+rVV10 by our DFT code, on one shifted k-point, with the ions' part from the harmonic modes at Γ. One soft mode can dominate that part in a cell.", "known_error": "These weren't checked against measurements, and defect levels in a quenched cell's gap can inflate them. In 99 chalcogenide cells the electronic constant was a median 6% above that of a method in VASP, and the static one 9%. In this cell, the program warned that the k-points may be too few for this response.", "electronic_dielectric_constant": 10.7, "static_dielectric_constant": 23.4, "mean_born_charges_e": {"Ge": 2.15, "Sb": 2.17, "Se": -1.84}}, "run_times": ["r²SCAN+rVV10 relaxation, perturbation theory with a field and Allen–Feldman sums in our DFT code (98 atoms): 953 s on 16 vCPUs (AMD EPYC)."]}